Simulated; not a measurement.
{"material": "amorphous SiO₂/largely crystalline HfO₂ with an oxide layer of 75% B and 25% Lu", "family": "dipole layers between amorphous silica and largely crystalline hafnia", "design": {"dopant": "Lu", "codopant": "B", "share": 75}, "added_cations_1e14_per_cm2": {"B": 5.44, "Lu": 1.81}, "method": "Learned potentials made this structure. NEP89 quenched the two films, and PET-MAD relaxed them, and then, with every mass set to 25 u, melted the middle of the stack at 5000 K, held it at 3200 K for 4.5 ps, cooled it to 1400 K in 9 ps and then to 100 K, and relaxed it. r²SCAN at 500 eV (PAW, Γ point, dipole correction) then relaxed it for up to 12 steps, towards 0.12 eV/Å. Atoms tagged 0 stayed where the potentials put them, and those tagged 2 moved as one body. The undoped stacks' and crystalline oxides' values were calculated beforehand in the DFT code, with the same PAW files. A threshold shift is the vacuum step of a blank, which is the same stack with a layer of HfO₂, less this stack's.", "check_against_measurements": "This method missed its check: for six elements, differences between mean shifts were 0.32 V off, where 0.25 was allowed and predicting no change gives 0.44. That supports a large change's direction, and not its size. The other quantities are unchecked. No measured shift was compared for B. No measured shift was compared for Lu.", "limits": "There is no silicon channel, gate metal or fixed charge, and the layer was put at the interface by hand. The potentials have no explicit long-range electrostatics. PET-MAD's energies favour large dipoles more than r²SCAN's do, so it probably exaggerates differences between layers. The slab's free faces can set its gap. The melt's height is fixed by an assumed volume for each oxide, which the added thickness mostly repeats.", "note": "This is one small glass. Its step scatters from glass to glass by 0.6 to 1.2 V, depending on the layer, so only the mean of many is a prediction. A state's shares are as the DFT code divides it among the atoms, and another division would give other shares.", "zero_of_the_shifts": "The blank only adds HfO₂ to HfO₂, which should shift nothing, yet its vacuum step lies 0.26 ± 0.05 V from that of the stack with no layer, for an unknown cause. So the zero of these shifts is unsure by about that much, and those from the blank were mostly more negative than the measured ones. This layer's mean shift is negative from the blank and positive from the stack with no layer, so the calculation doesn't show which way it moves a threshold.", "threshold_shift_of_all_cells_V": {"mean": -0.133, "standard_error": 0.079, "cells": 128, "mean_from_the_stack_with_no_layer": 0.132}, "r2SCAN": {"vacuum_step_hafnia_less_silica_eV": -0.058, "slab_gap_eV": 3.906, "highest_filled_state_shares": {"Si": 0.0, "O": 0.94, "Hf": 0.02, "B": 0.03, "Lu": 0.0}, "lowest_empty_state_shares": {"Si": 0.0, "O": 0.41, "Hf": 0.57, "B": 0.01, "Lu": 0.0}, "threshold_shift_V": -0.338, "largest_force_left_eV_per_angstrom": 0.082, "dopants": {"B": {"effective_coordination_number": 3.23, "oxygen_bond_angstrom": 1.41, "share_of_its_oxygens_on_Si": 0.22, "share_of_its_oxygens_on_Hf": 0.61}, "Lu": {"effective_coordination_number": 5.93, "oxygen_bond_angstrom": 2.268, "share_of_its_oxygens_on_Si": 0.77, "share_of_its_oxygens_on_Hf": 0.38}}, "Si_O_Si_bridges": 41, "oxygens_on_one_Si": 14, "O_O_bonds": 0}, "structure_from_the_learned_potentials": {"cell_angstrom": [10.5, 10.5, 30.0], "elements": "Si O O Si Si Si Si O O Si Si O Si O O O O O O Si O O Si O O O O Si O Si O Si O O O O O O Si O O O Si O Si O Si Si O Si O Si Si O O Si O O O O O O O Si O Si O O O O O O O O O O Hf O O O O O O Hf Hf O Hf Hf Hf Hf O Hf O O Hf Hf Hf O O O O O O Hf Hf O O O O O O O Hf O O Hf O O O O O Hf O Hf O O O O O O O Hf O Hf O Hf Hf O O O Hf O Hf Hf O O B Lu B O B B Lu O O O B O O O O O O B", "tags": "11100111110010101000110110011010100010101011100001110010100110110111010111121121121111111211121121112122112111212211122121112212122112112111221111111111111111111111", "positions_angstrom": [[10.047, 0.41, 13.751], [3.848, 3.622, 11.418], [0.488, 8.102, 11.095], [3.596, 3.694, 6.836], [5.059, 10.08, 8.656], [6.973, 4.131, 12.165], [9.767, 3.417, 16.036], [8.295, 7.982, 14.011], [0.566, 1.644, 13.455], [0.785, 6.972, 12.221], [6.963, 6.134, 8.423], [6.933, 4.547, 8.714], [0.416, 9.714, 11.128], [4.485, 0.013, 5.445], [4.715, 5.473, 14.358], [4.47, 0.942, 7.96], [1.934, 10.278, 11.215], [0.477, 1.61, 8.103], [4.698, 9.013, 7.508], [1.615, 8.083, 7.295], [1.884, 7.311, 13.356], [10.146, 5.626, 9.61], [4.222, 6.594, 6.789], [0.227, 3.673, 11.735], [7.912, 3.542, 10.988], [10.227, 4.294, 7.445], [6.672, 10.283, 8.822], [3.338, 0.454, 10.87], [6.102, 1.303, 14.797], [5.058, 1.201, 6.442], [7.592, 4.662, 13.542], [3.952, 9.093, 6.044], [10.093, 10.407, 9.923], [4.401, 7.62, 5.508], [2.312, 8.982, 6.085], [0.42, 6.954, 7.222], [9.604, 1.989, 16.769], [8.428, 6.353, 7.721], [4.118, 3.006, 9.82], [5.656, 6.439, 7.531], [9.98, 6.24, 12.801], [4.059, 3.789, 8.383], [7.242, 0.301, 14.282], [3.107, 1.744, 9.908], [7.151, 3.22, 9.581], [4.502, 2.638, 5.992], [7.608, 0.792, 7.923], [0.862, 3.185, 7.92], [8.03, 2.126, 8.795], [5.968, 6.85, 11.167], [10.02, 10.056, 12.396], [0.659, 4.68, 10.504], [9.959, 5.845, 7.961], [2.048, 3.235, 6.82], [6.985, 7.578, 12.162], [10.395, 0.1, 8.356], [6.709, 7.039, 9.73], [1.39, 3.783, 9.346], [3.802, 5.15, 6.187], [4.32, 9.917, 10.08], [4.054, 1.073, 12.207], [8.996, 0.065, 7.494], [10.066, 3.819, 14.426], [4.42, 2.585, 12.65], [0.916, 9.347, 8.095], [0.624, 3.251, 13.276], [5.691, 2.584, 9.936], [4.085, 2.921, 14.199], [6.688, 1.162, 6.607], [1.601, 5.774, 11.304], [2.917, 7.122, 7.703], [6.032, 5.238, 11.497], [5.384, 0.164, 18.809], [0.298, 4.31, 16.871], [9.157, 7.593, 20.811], [6.769, 0.332, 24.555], [8.724, 8.474, 16.069], [3.195, 7.808, 16.091], [8.699, 6.108, 22.914], [5.159, 9.102, 16.549], [3.285, 9.127, 18.076], [9.963, 4.068, 22.173], [4.434, 7.157, 11.418], [10.307, 0.744, 18.347], [1.363, 8.602, 15.832], [3.157, 4.453, 15.868], [10.08, 7.818, 18.921], [6.686, 6.274, 17.689], [0.218, 2.422, 21.133], [5.296, 5.908, 23.424], [1.362, 3.656, 19.909], [5.569, 2.4, 21.605], [7.472, 9.999, 15.693], [3.609, 9.499, 23.382], [7.071, 10.479, 19.788], [10.366, 5.992, 21.62], [7.635, 7.686, 22.208], [3.586, 10.251, 20.622], [8.211, 7.798, 18.008], [9.525, 2.307, 19.438], [6.681, 4.909, 24.398], [1.686, 1.129, 17.67], [0.401, 7.609, 22.678], [5.529, 9.95, 23.364], [2.955, 7.588, 19.385], [6.532, 8.521, 20.597], [7.443, 2.774, 22.465], [6.107, 6.386, 21.427], [7.818, 0.606, 18.03], [3.966, 2.456, 20.268], [2.021, 2.571, 22.299], [10.411, 9.249, 17.372], [2.773, 0.643, 22.127], [6.094, 7.978, 23.534], [3.891, 1.138, 16.929], [7.772, 2.856, 18.325], [3.759, 7.607, 21.184], [6.414, 0.364, 21.747], [4.655, 4.195, 22.401], [10.237, 9.796, 14.91], [3.542, 6.639, 23.926], [2.912, 4.168, 21.14], [5.266, 5.297, 16.618], [8.943, 5.928, 14.474], [8.577, 9.365, 22.826], [9.921, 0.9, 22.27], [6.883, 9.719, 13.138], [8.933, 2.495, 24.504], [2.041, 3.914, 13.706], [1.869, 5.734, 21.892], [4.489, 1.385, 22.951], [5.883, 0.509, 16.827], [6.824, 2.105, 19.947], [8.211, 1.024, 23.385], [10.292, 5.788, 19.527], [10.27, 9.383, 21.608], [8.335, 4.151, 23.599], [9.341, 9.887, 19.759], [1.177, 8.277, 20.185], [1.21, 0.852, 20.125], [2.492, 7.767, 22.682], [1.487, 9.698, 22.43], [3.32, 0.771, 18.955], [1.268, 5.045, 18.386], [5.345, 7.056, 19.13], [7.431, 4.796, 18.668], [3.912, 8.707, 16.834], [3.418, 5.88, 12.724], [5.806, 7.324, 20.399], [1.324, 7.05, 17.918], [7.385, 8.434, 13.111], [2.817, 3.343, 14.927], [6.26, 3.52, 15.129], [6.267, 2.558, 17.06], [8.583, 1.13, 13.914], [7.618, 6.675, 15.903], [2.494, 1.128, 16.325], [2.212, 10.342, 15.72], [8.272, 4.077, 16.059], [3.022, 5.513, 19.389], [2.158, 2.289, 15.565], [10.244, 7.159, 15.563], [6.032, 2.907, 12.722], [4.286, 5.208, 15.629]]}, "structure_after_r2SCAN": {"cell_angstrom": [10.5, 10.5, 30.0], "elements": "Si O O Si Si Si Si O O Si Si O Si O O O O O O Si O O Si O O O O Si O Si O Si O O O O O O Si O O O Si O Si O Si Si O Si O Si Si O O Si O O O O O O O Si O Si O O O O O O O O O O Hf O O O O O O Hf Hf O Hf Hf Hf Hf O Hf O O Hf Hf Hf O O O O O O Hf Hf O O O O O O O Hf O O Hf O O O O O Hf O Hf O O O O O O O Hf O Hf O Hf Hf O O O Hf O Hf Hf O O B Lu B O B B Lu O O O B O O O O O O B", "tags": "11100111110010101000110110011010100010101011100001110010100110110111010111121121121111111211121121112122112111212211122121112212122112112111221111111111111111111111", "positions_angstrom": [[10.123, 0.597, 13.711], [3.911, 3.716, 11.367], [0.558, 8.199, 11.02], [3.596, 3.694, 6.836], [5.059, 10.08, 8.656], [7.071, 4.301, 12.136], [9.841, 3.733, 16.006], [8.33, 8.237, 13.928], [0.658, 1.809, 13.407], [0.894, 7.062, 12.127], [6.963, 6.134, 8.423], [6.933, 4.547, 8.714], [0.481, 9.801, 11.133], [4.485, 0.013, 5.445], [4.86, 5.643, 14.262], [4.47, 0.942, 7.96], [1.993, 10.368, 11.261], [0.477, 1.61, 8.103], [4.698, 9.013, 7.508], [1.615, 8.083, 7.295], [2.056, 7.376, 13.178], [10.138, 5.652, 9.598], [4.222, 6.594, 6.789], [0.216, 3.797, 11.726], [7.954, 3.628, 10.959], [10.227, 4.294, 7.445], [6.672, 10.283, 8.822], [3.401, 0.52, 10.901], [6.193, 1.619, 14.74], [5.058, 1.201, 6.442], [7.724, 4.859, 13.485], [3.952, 9.093, 6.044], [10.134, 10.469, 9.933], [4.401, 7.62, 5.508], [2.312, 8.982, 6.085], [0.42, 6.954, 7.222], [9.673, 2.31, 16.723], [8.428, 6.353, 7.721], [4.156, 3.033, 9.816], [5.656, 6.439, 7.531], [10.075, 6.424, 12.776], [4.059, 3.789, 8.383], [7.298, 0.58, 14.217], [3.14, 1.785, 9.917], [7.173, 3.23, 9.586], [4.502, 2.638, 5.992], [7.608, 0.792, 7.923], [0.862, 3.185, 7.92], [8.03, 2.126, 8.795], [6.033, 7.017, 11.114], [10.115, 10.155, 12.416], [0.676, 4.73, 10.47], [9.959, 5.845, 7.961], [2.048, 3.235, 6.82], [6.984, 7.86, 12.077], [10.395, 0.1, 8.356], [6.789, 7.114, 9.681], [1.39, 3.783, 9.346], [3.802, 5.15, 6.187], [4.35, 9.962, 10.1], [4.15, 1.192, 12.2], [8.996, 0.065, 7.494], [10.159, 4.019, 14.401], [4.495, 2.717, 12.627], [0.916, 9.347, 8.095], [0.679, 3.418, 13.251], [5.72, 2.589, 9.938], [4.119, 3.112, 14.144], [6.688, 1.162, 6.607], [1.648, 5.841, 11.187], [2.917, 7.122, 7.703], [6.125, 5.419, 11.498], [5.385, 0.589, 18.769], [0.329, 4.671, 16.851], [9.126, 8.056, 20.782], [6.736, 0.806, 24.511], [8.76, 8.784, 15.992], [3.258, 8.146, 16.094], [8.665, 6.582, 22.87], [5.227, 9.443, 16.562], [3.289, 9.532, 18.016], [9.93, 4.542, 22.129], [4.481, 7.27, 11.262], [10.348, 1.161, 18.338], [1.391, 8.923, 16.004], [3.213, 4.739, 15.73], [10.019, 8.271, 18.911], [6.636, 6.698, 17.6], [0.169, 2.893, 21.085], [5.263, 6.383, 23.38], [1.336, 4.105, 19.861], [5.542, 2.879, 21.562], [7.516, 10.308, 15.643], [3.576, 9.974, 23.338], [7.068, 10.943, 19.758], [10.334, 6.465, 21.592], [7.602, 8.161, 22.164], [3.543, 10.705, 20.574], [8.205, 8.178, 17.936], [9.493, 2.746, 19.382], [6.648, 5.384, 24.354], [1.729, 1.504, 17.65], [0.368, 8.083, 22.634], [5.496, 10.425, 23.32], [2.942, 8.038, 19.361], [6.524, 8.976, 20.523], [7.409, 3.249, 22.421], [6.089, 6.849, 21.372], [7.778, 1.032, 17.976], [3.944, 2.919, 20.22], [1.987, 3.046, 22.255], [10.395, 9.671, 17.392], [2.74, 1.117, 22.083], [6.061, 8.453, 23.49], [3.931, 1.5, 16.859], [7.748, 3.288, 18.268], [3.734, 8.062, 21.154], [6.381, 0.838, 21.703], [4.621, 4.669, 22.357], [10.275, 10.049, 14.927], [3.509, 7.114, 23.882], [2.875, 4.631, 21.116], [5.235, 5.704, 16.566], [9.017, 6.214, 14.45], [8.544, 9.84, 22.782], [9.888, 1.374, 22.226], [6.899, 9.981, 13.1], [8.9, 2.97, 24.46], [2.101, 4.117, 13.596], [1.836, 6.208, 21.848], [4.456, 1.86, 22.907], [5.932, 0.872, 16.775], [6.794, 2.568, 19.894], [8.178, 1.498, 23.341], [10.272, 6.25, 19.494], [10.243, 9.858, 21.58], [8.302, 4.625, 23.555], [9.299, 10.33, 19.727], [1.152, 8.732, 20.141], [1.148, 1.311, 20.115], [2.459, 8.241, 22.638], [1.454, 10.172, 22.386], [3.376, 1.227, 18.902], [1.235, 5.495, 18.361], [5.324, 7.49, 19.08], [7.386, 5.226, 18.567], [3.965, 9.063, 16.815], [3.522, 5.956, 12.586], [5.814, 7.772, 20.329], [1.297, 7.511, 17.852], [7.405, 8.696, 13.042], [2.866, 3.6, 14.838], [6.299, 3.861, 15.046], [6.277, 2.945, 16.983], [8.662, 1.339, 13.802], [7.654, 6.985, 15.842], [2.523, 1.448, 16.286], [2.229, 10.66, 15.728], [8.351, 4.409, 16.012], [2.977, 5.974, 19.357], [2.169, 2.596, 15.513], [10.297, 7.472, 15.525], [6.09, 3.112, 12.692], [4.339, 5.494, 15.53]]}, "run_times": ["melt and quench of 2 cells with the learned potential PET-MAD, 64 runs (164 atoms): 1,990 to 3,538 s each on 4 vCPUs (AMD EPYC, Intel Xeon).", "r²SCAN relaxation, 128 runs (164 atoms): 103 to 1,039 s each on 16 vCPUs (AMD EPYC, Intel Xeon).", "HSE06 single point, 4 runs (164 atoms): 439 to 869 s each on 16 vCPUs (AMD EPYC, Intel Xeon)."]}